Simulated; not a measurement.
{"formula": "BaYPdTe3", "space_group": "Cmcm", "property": "orbital make-up of the electronic states", "method": {"name": "r²SCAN+rVV10, with Löwdin's projections of the states", "program": "our DFT code", "known_error": "In our tests on 61 crystals, our DFT code and VASP agreed within 0.05 eV on a centre and 1 point on a share nine times in ten, but another choice of orbitals often changes a share by 10 to 60% of itself, and typically moves a centre by 0.1 eV, or by 0.3 for an early metal's d and 0.7 for a metal's p."}, "notes": ["Our DFT code projects the states on free atoms' orbitals, made orthogonal by Löwdin's method, and our own script averages over energy, so counts and shares are approximate.", "A shell's centre is the mean energy of the middle 80% of its filled states, over all its element's atoms, and its marks are the means around their 10% and 90% points. Its count includes its share of the bonds, so a formally empty shell has one too.", "Energies are from the Fermi level, and states are counted down to −12 eV, or −17 for Ba 5p, Y 4d, Te 5s and Te 5p. A shell may have gaps between its marks, so its centre is a mean and needn't be a level. Weight in a distant band can pull a mark far out, and the centre too.", "Densities of states are of both spins, and are converged to about 5%, except beside narrow peaks and in dips. Those at the Fermi level are averaged over about 0.1 eV, so beside a steep edge they take in its tail.", "The rest of the states lies in shells that aren't named, such as most elements' outer s, or in no orbital, as between the atoms. Most metals' empty p shells aren't projected on, so their neighbours' counts and shares take in part of that weight.", "The empty d shell of Ba is projected on for the shares, and not for the counts.", "The d shells of Ba and Y are wide enough to take in part of the neighbours' states, so their weight in the filled states and at the Fermi level can be too high.", "These states are calculated without spin–orbit coupling, which would split Ba 5p and Te 5p."], "values": {"filled_shells": {"Ba 5p": {"electrons_per_atom": 6.0, "centre_eV": -13.39, "lower_mark_eV": -13.6, "upper_mark_eV": -12.6}, "Y 4d": {"electrons_per_atom": 2.0, "centre_eV": null, "lower_mark_eV": null, "upper_mark_eV": -0.7}, "Pd 4d": {"electrons_per_atom": 9.4, "centre_eV": -2.36, "lower_mark_eV": -3.8, "upper_mark_eV": -0.6}, "Te 5s": {"electrons_per_atom": 1.8, "centre_eV": -10.84, "lower_mark_eV": -11.6, "upper_mark_eV": -9.1}, "Te 5p": {"electrons_per_atom": 4.7, "centre_eV": -2.47, "lower_mark_eV": -4.1, "upper_mark_eV": -0.6}}, "states_at_the_fermi_level_per_eV_per_atom": 0.53, "mean_states_per_eV_per_atom_in_ranges_from_the_fermi_level": {"−1.5 to 0 eV": 0.84, "−0.3 to 0 eV": 0.83, "0 to 0.3 eV": 0.38, "0 to 1.5 eV": 0.12}, "shares_at_the_fermi_level_percent": {"Te 5p": 53, "Pd 4d": 32, "Y 4d": 7, "Ba 5d": 4, "Te 5s": 1, "the rest": 3}, "states_at_the_fermi_level_per_eV_per_atom_of_its_element": {"Ba 5d": 0.13, "Y 4d": 0.22, "Pd 4d": 1.02, "Te 5s": 0.01, "Te 5p": 0.56}}, "structure": {"cell": {"a": 4.357, "b": 15.013, "c": 11.252}, "sites": [["Ba", "4c", 0, 0.2472, 0.25], ["Y", "4a", 0, 0, 0], ["Pd", "4c", 0, 0.5292, 0.25], ["Te", "4c", 0, 0.9261, 0.25], ["Te", "8f", 0, 0.3603, 0.5561]], "relaxed_in": "r²SCAN+rVV10", "starting_structure": "a calculated one from the Alexandria database"}, "ground_state": {"method": "r²SCAN+rVV10", "program": "our DFT code", "energy_above_hull_meV_per_atom": 57, "magnetic_order": "none"}, "notes_on_the_results": {"notes": ["Part of Y 4d lies far down, among the s bands, which pull its lower mark down to −8.9 eV, and can pull its centre too, which comes out at −2.73 eV, so neither is given as a value.", "Within 1.5 eV of the Fermi level the density of states, per eV and atom and averaged over about 0.1 eV, is highest (1.21) at the lower end of that range. Unaveraged, it is under 0.002, as in a gap or a very light band, from about +0.83 to +1.28 eV."]}, "run_times": {"this_property": ["Our DFT code, r²SCAN+rVV10 single point with density of states, 2 runs (12 atoms, 324 k-points, 1,536-point k-mesh for the density of states): 2.2 to 3.1 min each on 16 vCPUs (Intel Xeon).", "Of these, the runs added for the analysis of the shells (methods run: r²SCAN+rVV10) used 35 vCPU-minutes.", "Of these, the runs added for the analysis of the Fermi level (methods run: r²SCAN+rVV10) used 50 vCPU-minutes.", "A calculation may also rest on runs that weren't added for it."]}}